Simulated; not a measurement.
{"formula": "Sr4Ag3Sn", "space_group": "Pmm2", "property": "relaxed structure and formation energy", "method": {"name": "r²SCAN", "program": "dft", "known_error": "On alloys and other crystals with few anions or none in our tests, it missed measured formation enthalpies by 0.05 eV per atom and volumes by 1.5% on average. Its competing phases and elements may have used any of our builds. Put on one zero, their energies agreed within 0.13 meV per atom in nine of ten, but about one magnetic run in fifty ended in another state."}, "notes": ["A learned potential took the relaxation's first steps, and DFT finished it. No distortion of lower symmetry was looked for, except any that an order of spins or orbitals brings, so the crystal may be unstable against one.", "The values with spin–orbit coupling rest on a further run, with no atom moved. All the others leave it out.", "The hull is built from a list of measured and predicted phases of these elements, in the same method. Most of those were relaxed by a learned potential and then loosely by DFT, which in a few left the potential's cell as it was.", "In our tests the cohesive energies of 22 transition metals missed by 0.4 eV per atom on average, and a compound carries its elements' errors in proportion.", "The states at the Fermi level are averaged over about 0.1 eV.", "A label such as Sr1 counts that element's sites, in the structure's order.", "The formation energy is relative to fcc Sr (ferromagnetic in r²SCAN, unlike the real metal; the moments lower that metal by about 8 meV per Sr atom), fcc Ag and grey Sn.", "Our list of phases has no other structure of this formula, so none was compared.", "r²SCAN puts grey tin, the reference for Sn, about 0.1 eV per atom too far below white tin, the metal (against the real difference in Mehl et al., arXiv:2010.07168). So a metal's formation energy can be about 0.1 eV too high for each Sn atom, as our fit to measured intermetallics also finds, with a wide scatter. That changes its energy above the hull only where elemental Sn is a competing phase."], "structure": {"cell": {"a": 4.441, "b": 4.867, "c": 12.056}, "sites": [["Sr", "1a", 0, 0, 0], ["Sr", "1b", 0, 0.5, 0.2831], ["Sr", "1c", 0.5, 0, 0.5001], ["Sr", "1d", 0.5, 0.5, 0.7791], ["Ag", "1a", 0, 0, 0.7049], ["Ag", "1b", 0, 0.5, 0.5745], ["Ag", "1c", 0.5, 0, 0.2108], ["Sn", "1d", 0.5, 0.5, 0.0667]], "relaxed_in": "r²SCAN", "before_relaxation": {"source": "a calculated one from the Alexandria database", "space_group": "Pmm2", "cell": {"a": 4.515, "b": 4.866, "c": 12.046}, "sites": [["Sr", "1a", 0, 0, 0], ["Sr", "1b", 0, 0.5, 0.2825], ["Sr", "1c", 0.5, 0, 0.4998], ["Sr", "1d", 0.5, 0.5, 0.7801], ["Ag", "1a", 0, 0, 0.7078], ["Ag", "1b", 0, 0.5, 0.5714], ["Ag", "1c", 0.5, 0, 0.2113], ["Sn", "1d", 0.5, 0.5, 0.0673]]}}, "values": {"formation_energy_eV_per_atom": -0.388, "energy_above_hull_meV_per_atom": 74, "cohesive_energy_eV_per_atom": 2.77, "band_gap_eV": 0.0, "states_at_fermi_level_per_eV_per_atom": 0.65, "unenhanced_sommerfeld_coefficient_mJ_per_K2_per_mol_of_atoms": 1.54, "density_g_per_cm3": 5.05, "volume_Å3_per_atom": 32.57, "magnetic_order": "none", "formation_energy_with_spin_orbit_eV_per_atom": -0.389, "band_gap_with_spin_orbit_eV": 0.0, "states_at_fermi_level_with_spin_orbit_per_eV_per_atom": 0.66, "dimensions_of_bonding": 3, "is_polar": true, "nearest_neighbours_Å": {"Ag–Ag": 2.9, "Ag–Sn": 2.99, "Sr–Ag": 3.32}, "neighbours": {"Sr1": "3 Ag (2 at 3.37 and 1 at 3.56 Å), 4 Sn at 3.39 Å and 6 Sr (2 at 4.19 and 4 at 4.24 Å)", "Sr2": "5 Ag (4 at 3.41 and 1 at 3.51 Å), 2 Sn at 3.43 Å and 6 Sr (2 at 4.19 and 4 at 4.21 Å)", "Sr3": "7 Ag (2 at 3.32, 4 at 3.41 and 1 at 3.49 Å) and 6 Sr (2 at 4.15 and 4 at 4.21 Å)", "Sr4": "6 Ag (2 at 3.32 and 4 at 3.41 Å), 1 Sn at 3.47 Å and 6 Sr (2 at 4.15 and 4 at 4.24 Å)", "Ag1 and Ag2": "2 Ag at 2.90 Å (114° apart) and 7 Sr at 3.32 to 3.56 Å", "Ag3": "2 Sn at 2.99 Å (109° apart) and 7 Sr (2 at 3.37, 4 at 3.41 and 1 at 3.49 Å)", "Sn": "2 Ag at 2.99 Å (109° apart) and 7 Sr (4 at 3.39, 2 at 3.43 and 1 at 3.47 Å)"}, "lowest_mixture_of_other_formulas": [{"formula": "SrAg2", "space_group": "Imma", "share_of_atoms": 0.375, "formation_energy_eV_per_atom": -0.287, "structure_is_from": "the Materials Project"}, {"formula": "Sr2Sn", "space_group": "Pnma", "share_of_atoms": 0.375, "formation_energy_eV_per_atom": -0.753, "structure_is_from": "the Materials Project"}, {"formula": "SrAg", "space_group": "Pnma", "share_of_atoms": 0.25, "formation_energy_eV_per_atom": -0.289, "structure_is_from": "the Materials Project"}], "energy_above_that_mixture_meV_per_atom": 74}, "notes_on_the_results": {"notes": ["No lower state came from starting with parallel spins."]}, "run_times": {"relaxation_and_ground_state": ["The learned potential PET-MAD, first guess at the structure, which DFT may not use (8 atoms): 11 s on 4 vCPUs (AMD EPYC).", "r²SCAN single point, 5 runs (8 atoms): from 17 s (120 k-points, light settings) to 47 s (120 k-points, spin-polarised, light settings) on 4 vCPUs (Intel Xeon), summing to 3.1 min.", "r²SCAN relaxation (8 atoms, 168 k-points, 6 steps): 17 s on 16 vCPUs (AMD EPYC).", "r²SCAN single point with band energies (8 atoms, 160 k-points, bands at 177 k-points): 12 s on 16 vCPUs (AMD EPYC).", "r²SCAN single point with density of states (8 atoms, 72 k-points, 576-point k-mesh for the density of states): 53 s on 4 vCPUs (Intel Xeon).", "r²SCAN+SOC single point with density of states (8 atoms, 72 k-points, 576-point k-mesh for the density of states): 45 s on 16 vCPUs (Intel Xeon).", "Together these used 36 vCPU-minutes."]}}